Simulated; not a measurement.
{"formula": "Sr3Zr2O7", "space_group": "I4/mmm", "property": "band gap under pressure", "method": {"name": "r²SCAN, from cells of slightly less and more volume with the shape and atoms relaxed, at 0 K", "program": "dft", "known_error": "In our tests of r²SCAN on nine mostly stiff crystals without moments, the gap's dE/d ln V was on average 1.0 eV from the measured one and its dE/dP 7 meV per GPa, though a soft crystal's error per GPa can be many times that."}, "notes": ["The remaining notes are on the crystal's structure and ground state.", "The gap in r²SCAN is typically 20 to 30% too narrow, by our tests."], "caution": "Some of these results are doubtful; see the notes after them.", "structure": {"cell": {"a": 4.138, "c": 20.958}, "sites": [["Sr", "2a", 0, 0, 0], ["Sr", "4e", 0, 0, 0.1863], ["Zr", "4e", 0, 0, 0.3999], ["O", "2b", 0, 0, 0.5], ["O", "4e", 0, 0, 0.3007], ["O", "8g", 0, 0.5, 0.0982]], "relaxed_in": "r²SCAN", "starting_structure": "a calculated one from the Materials Project"}, "values": {"gap_slope_with_pressure_meV_per_GPa": 12.6, "gap_slope_with_log_volume_eV": -1.76, "least_direct_gap_slope_with_log_volume_eV": -0.47, "hydrostatic_bulk_modulus_GPa": 140}, "ground_state": {"method": "r²SCAN", "program": "dft", "energy_above_hull_meV_per_atom": 37, "band_gap_eV": 3.79, "magnetic_order": "none"}, "notes_on_the_results": {"notes": ["With 2% less and more volume (steps of 0.02 in ln V), and the shape and atoms relaxed, the pressure changes by +2.93 and −2.69 GPa, which is a bulk modulus of 140 GPa. Each 1% of volume changes a by 0.33% and c by 0.35%.", "The r²SCAN gap changes by +34 meV when squeezed and by −36 meV when stretched, so dE/d ln V is −1.76 eV and dE/dP is 12.6 meV per GPa.", "The least direct gap changes by +8 meV when squeezed and by −11 meV when stretched, so its dE/d ln V is −0.47 eV and its dE/dP is 3.4 meV per GPa.", "A slope of under 1 eV in the volume is within the method's error, so even its sign is unsure.", "The remaining notes are on the crystal's structure and ground state.", "Another structure of this formula, one built by analogy in space group Ccce, lies 21 meV per atom below the crystal."]}, "run_times": {"this_property": ["r²SCAN relaxation in a fixed cell, 5 runs (12 atoms, 243 k-points): from 7 s to 11 s (both of those: 3 steps) on 16 vCPUs (AMD EPYC), summing to 41 s.", "r²SCAN single point with band energies, 3 runs (12 atoms, 64 k-points, bands at 27 k-points): 8 to 9 s each on 4 vCPUs (AMD EPYC), summing to 26 s.", "Together these used 13 vCPU-minutes."]}}